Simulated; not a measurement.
{"formula": "Ca2MnO4", "space_group": "I4_1/acd", "property": "infrared spectrum", "method": {"name": "r²SCAN+U (U = 1.7 eV on Mn), from the harmonic vibrations at Γ and the Born charges, with those charges from Berry phases, and with the electronic permittivity in HSE06", "program": "dft", "known_error": "In our tests of r²SCAN on 200 measured infrared and Raman lines of 41 crystals, half of the frequencies were within 1.6% and nine in ten within 7%, soft ones worst, but no intensity was compared with a measurement; none of those tests was on a magnet."}, "notes": ["In our tests HSE06's electronic permittivity was 5% below the measured one in MnO, and 7 to 25% below PBEsol+U's in four oxides.", "By symmetry, the optical modes are 3A1g + 5B1g + 4B2g + 13Eg, seen in Raman spectra alone; 4A2u + 12Eu, seen in infrared spectra alone; and 4A1u + 4A2g + 4B1u + 3B2u, seen in neither.", "Only a few kinds of bond are examined in naming a mode's motion, so it may also stretch others.", "The lines are at their harmonic, transverse frequencies. Stability away from Γ wasn't calculated. Intensities are areas, averaged over directions and for a mole of the formula as it's written. A relative one has the largest as 100, and is null where symmetry forbids the line. Brackets give the direction of the field that is absorbed. Only the main shares of the kinetic energy are given.", "The remaining notes are on the crystal's structure and ground state.", "In our tests on oxides, the gap in r²SCAN with a U missed measured ones by 0.5 eV on average, and was about as often too wide as too narrow.", "r²SCAN+U can choose the wrong magnetic order, or give one to a crystal that really has none."], "caution": "Some of these results are doubtful; see the notes after them.", "values": {"infrared_active_lines": 16, "strongest_line_cm-1": 616, "its_intensity_km_per_mol": 2797, "total_intensity_km_per_mol": 8980, "highest_polar_longitudinal_frequency_cm-1": 829, "lines": [{"frequency_cm-1": 73, "symmetry": "Eu (⊥ c)", "relative_intensity": 0, "raman_active": false, "kinetic_energy": "Ca 54%, O 46%"}, {"frequency_cm-1": 90, "symmetry": "Eg", "relative_intensity": null, "raman_active": true, "kinetic_energy": "O 62%, Ca 38%"}, {"frequency_cm-1": 100, "symmetry": "Eg", "relative_intensity": null, "raman_active": true, "kinetic_energy": "O 36%, Mn 35%, Ca 29%"}, {"frequency_cm-1": 131, "symmetry": "Eu (⊥ c)", "relative_intensity": 3, "raman_active": false, "kinetic_energy": "Ca 80%, O 19%"}, {"frequency_cm-1": 141, "symmetry": "Eg", "relative_intensity": null, "raman_active": true, "kinetic_energy": "Ca 93%"}, {"frequency_cm-1": 148, "symmetry": "Eu (⊥ c)", "relative_intensity": 16, "raman_active": false, "kinetic_energy": "Ca 77%, O 17%"}, {"frequency_cm-1": 158, "symmetry": "Eg", "relative_intensity": null, "raman_active": true, "kinetic_energy": "Ca 88%"}, {"frequency_cm-1": 191, "symmetry": "B1g", "relative_intensity": null, "raman_active": true, "kinetic_energy": "Mn 50%, O 34%, Ca 16%"}, {"frequency_cm-1": 196, "symmetry": "B2u", "relative_intensity": null, "raman_active": false, "kinetic_energy": "O 61%, Ca 39%"}, {"frequency_cm-1": 197, "symmetry": "Eu (⊥ c)", "relative_intensity": 16, "raman_active": false, "kinetic_energy": "Ca 63%, O 27%"}, {"frequency_cm-1": 201, "symmetry": "Eg", "relative_intensity": null, "raman_active": true, "kinetic_energy": "Ca 64%, O 25%"}, {"frequency_cm-1": 208, "symmetry": "A2g", "relative_intensity": null, "raman_active": false, "kinetic_energy": "Ca 81%, O 19%"}, {"frequency_cm-1": 208, "symmetry": "B1u", "relative_intensity": null, "raman_active": false, "kinetic_energy": "Ca 82%, O 18%"}, {"frequency_cm-1": 214, "symmetry": "A1g", "relative_intensity": null, "raman_active": true, "kinetic_energy": "O 81%, Ca 19%"}, {"frequency_cm-1": 244, "symmetry": "Eu (⊥ c)", "relative_intensity": 0, "raman_active": false, "kinetic_energy": "O 52%, Ca 45%"}, {"frequency_cm-1": 247, "symmetry": "Eg", "relative_intensity": null, "raman_active": true, "kinetic_energy": "O 52%, Ca 44%"}, {"frequency_cm-1": 252, "symmetry": "B2g", "relative_intensity": null, "raman_active": true, "kinetic_energy": "Ca 79%, Mn 16%"}, {"frequency_cm-1": 252, "symmetry": "A1u", "relative_intensity": null, "raman_active": false, "kinetic_energy": "Ca 79%, Mn 16%"}, {"frequency_cm-1": 259, "symmetry": "Eu (⊥ c)", "relative_intensity": 0, "raman_active": false, "kinetic_energy": "O 98%"}, {"frequency_cm-1": 283, "symmetry": "B1g", "relative_intensity": null, "raman_active": true, "kinetic_energy": "Ca 76%, Mn 23%"}, {"frequency_cm-1": 284, "symmetry": "Eu (⊥ c)", "relative_intensity": 0, "raman_active": false, "kinetic_energy": "O 75%, Ca 19%"}, {"frequency_cm-1": 288, "symmetry": "Eg", "relative_intensity": null, "raman_active": true, "kinetic_energy": "O 71%, Ca 21%"}, {"frequency_cm-1": 288, "symmetry": "Eg", "relative_intensity": null, "raman_active": true, "kinetic_energy": "O 96%"}, {"frequency_cm-1": 296, "symmetry": "A2u (∥ c)", "relative_intensity": 10, "raman_active": false, "kinetic_energy": "Ca 57%, Mn 30%"}, {"frequency_cm-1": 306, "symmetry": "B2u", "relative_intensity": null, "raman_active": false, "kinetic_energy": "O 53%, Ca 47%"}, {"frequency_cm-1": 314, "symmetry": "Eu (⊥ c)", "relative_intensity": 11, "raman_active": false, "kinetic_energy": "O 62%, Mn 29%"}, {"frequency_cm-1": 327, "symmetry": "Eg", "relative_intensity": null, "raman_active": true, "kinetic_energy": "O 70%, Mn 20%"}, {"frequency_cm-1": 327, "symmetry": "A1u", "relative_intensity": null, "raman_active": false, "kinetic_energy": "Mn 72%, Ca 20%"}, {"frequency_cm-1": 328, "symmetry": "B2g", "relative_intensity": null, "raman_active": true, "kinetic_energy": "Mn 72%, Ca 20%"}, {"frequency_cm-1": 345, "symmetry": "A1g", "relative_intensity": null, "raman_active": true, "kinetic_energy": "Ca 79%, O 21%"}, {"frequency_cm-1": 381, "symmetry": "Eu (⊥ c)", "relative_intensity": 90, "raman_active": false, "kinetic_energy": "O 62%, Mn 33%"}, {"frequency_cm-1": 382, "symmetry": "Eg", "relative_intensity": null, "raman_active": true, "kinetic_energy": "O 62%, Mn 33%"}, {"frequency_cm-1": 384, "symmetry": "A2g", "relative_intensity": null, "raman_active": false, "kinetic_energy": "O 82%, Ca 18%"}, {"frequency_cm-1": 385, "symmetry": "B1u", "relative_intensity": null, "raman_active": false, "kinetic_energy": "O 83%, Ca 17%"}, {"frequency_cm-1": 412, "symmetry": "A2u (∥ c)", "relative_intensity": 61, "raman_active": false, "kinetic_energy": "O 56%, Mn 42%", "motion": "stretches Mn–O"}, {"frequency_cm-1": 434, "symmetry": "Eu (⊥ c)", "relative_intensity": 0, "raman_active": false, "kinetic_energy": "O 97%"}, {"frequency_cm-1": 435, "symmetry": "Eg", "relative_intensity": null, "raman_active": true, "kinetic_energy": "O 97%"}, {"frequency_cm-1": 470, "symmetry": "B2g", "relative_intensity": null, "raman_active": true, "kinetic_energy": "O 91%", "motion": "stretches Mn–O"}, {"frequency_cm-1": 470, "symmetry": "A1u", "relative_intensity": null, "raman_active": false, "kinetic_energy": "O 91%", "motion": "stretches Mn–O"}, {"frequency_cm-1": 482, "symmetry": "Eu (⊥ c)", "relative_intensity": 0, "raman_active": false, "kinetic_energy": "Mn 76%, O 18%"}, {"frequency_cm-1": 482, "symmetry": "Eg", "relative_intensity": null, "raman_active": true, "kinetic_energy": "Mn 76%, O 18%"}, {"frequency_cm-1": 483, "symmetry": "B1g", "relative_intensity": null, "raman_active": true, "kinetic_energy": "O 89%"}, {"frequency_cm-1": 507, "symmetry": "A2u (∥ c)", "relative_intensity": 12, "raman_active": false, "kinetic_energy": "O 98%"}, {"frequency_cm-1": 510, "symmetry": "A2g", "relative_intensity": null, "raman_active": false, "kinetic_energy": "O 99%", "motion": "stretches Mn–O"}, {"frequency_cm-1": 510, "symmetry": "B1u", "relative_intensity": null, "raman_active": false, "kinetic_energy": "O 99%", "motion": "stretches Mn–O"}, {"frequency_cm-1": 510, "symmetry": "A1u", "relative_intensity": null, "raman_active": false, "kinetic_energy": "O 96%"}, {"frequency_cm-1": 510, "symmetry": "B2g", "relative_intensity": null, "raman_active": true, "kinetic_energy": "O 96%"}, {"frequency_cm-1": 579, "symmetry": "A1g", "relative_intensity": null, "raman_active": true, "kinetic_energy": "O 99%", "motion": "stretches Mn–O"}, {"frequency_cm-1": 616, "symmetry": "Eu (⊥ c)", "relative_intensity": 100, "raman_active": false, "kinetic_energy": "O 94%", "motion": "stretches Mn–O"}, {"frequency_cm-1": 617, "symmetry": "Eg", "relative_intensity": null, "raman_active": true, "kinetic_energy": "O 94%", "motion": "stretches Mn–O"}, {"frequency_cm-1": 625, "symmetry": "B1g", "relative_intensity": null, "raman_active": true, "kinetic_energy": "O 76%, Mn 21%", "motion": "stretches Mn–O"}, {"frequency_cm-1": 645, "symmetry": "B2u", "relative_intensity": null, "raman_active": false, "kinetic_energy": "O 85%", "motion": "stretches Mn–O"}, {"frequency_cm-1": 694, "symmetry": "A2u (∥ c)", "relative_intensity": 0, "raman_active": false, "kinetic_energy": "O 100%", "motion": "stretches Mn–O"}, {"frequency_cm-1": 694, "symmetry": "B1g", "relative_intensity": null, "raman_active": true, "kinetic_energy": "O 100%", "motion": "stretches Mn–O"}, {"frequency_cm-1": 838, "symmetry": "B1u", "relative_intensity": null, "raman_active": false, "kinetic_energy": "O 100%", "motion": "stretches Mn–O"}, {"frequency_cm-1": 838, "symmetry": "A2g", "relative_intensity": null, "raman_active": false, "kinetic_energy": "O 100%", "motion": "stretches Mn–O"}]}, "structure": {"origin_choice": 2, "cell": {"a": 5.169, "c": 24.134}, "sites": [["Ca", "16d", 0, 0.25, 0.0507], ["Mn", "8a", 0, 0.25, 0.375], ["O", "16d", 0, 0.25, 0.2945], ["O", "16f", 0.2053, 0.4553, 0.125]], "relaxed_in": "r²SCAN+U (U = 1.7 eV on Mn)", "starting_structure": "a calculated one from the Materials Project"}, "ground_state": {"method": "r²SCAN+U", "program": "dft", "energy_above_hull_meV_per_atom": 0, "magnetic_order": "antiferromagnetic"}, "notes_on_the_results": {"notes": ["The second strongest line, at 381 cm⁻¹, is 90% as strong as the strongest, so a small error could make them change places.", "The Born charges, as means over directions and each element's atoms, are 2.47 for Ca, 5.37 for Mn and −2.58 for O. A line's dipole needn't follow from the mean Born charges, since their principal values run from 3.87 to 6.12 for Mn and from −5.47 to −1.23 for O."]}, "run_times": {"this_property": ["r²SCAN+U finite-difference Γ-point phonons with their ground state (28 atoms, 64 k-points, spin-polarised): 22 min on 16 vCPUs (AMD EPYC).", "r²SCAN+U single point with Berry-phase polarisation, 12 runs (28 atoms, 6×6×6 k-mesh, spin-polarised): 2.8 to 8.2 min each on 16 vCPUs (AMD EPYC), summing to 77 min.", "HSE06 single point (28 atoms, 25 k-points, spin-polarised): 51 s on 16 vCPUs (AMD EPYC).", "HSE06 DFPT permittivity and Born charges with their ground state (28 atoms, 25 k-points, spin-polarised): 34 min on 32 vCPUs (AMD EPYC).", "Together these used 45 vCPU-hours."]}}